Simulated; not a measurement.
{"formula": "LaNiPtGa2", "space_group": "P4/nmm", "property": "orbital make-up of the electronic states", "method": {"name": "r²SCAN, with Löwdin's projections of the states", "program": "our DFT code", "known_error": "In our tests on 61 crystals, our DFT code and VASP agreed within 0.05 eV on a centre and 1 point on a share nine times in ten, but another choice of orbitals often changes a share by 10 to 60% of itself, and typically moves a centre by 0.1 eV, or by 0.3 for an early metal's d and 0.7 for a metal's p."}, "notes": ["Our DFT code projects the states on free atoms' orbitals, made orthogonal by Löwdin's method, and our own script averages over energy, so counts and shares are approximate.", "A shell's centre is the mean energy of the middle 80% of its filled states, over all its element's atoms, and its marks are the means around their 10% and 90% points. Its count includes its share of the bonds, so a formally empty shell has one too.", "Energies are from the Fermi level, and states are counted down to −12 eV, or −17 for La 5d, Ga 4s and Ga 4p. A shell may have gaps between its marks, so its centre is a mean and needn't be a level. Weight in a distant band can pull a mark far out, and the centre too.", "Densities of states are of both spins, and are converged to about 5%, except beside narrow peaks and in dips. Those at the Fermi level are averaged over about 0.1 eV, so beside a steep edge they take in its tail.", "The rest of the states lies in shells that aren't named, such as most elements' outer s, or in no orbital, as between the atoms. Most metals' empty p shells aren't projected on, so their neighbours' counts and shares take in part of that weight.", "The d shell of La is wide enough to take in part of the neighbours' states, so its weight in the filled states and at the Fermi level can be too high.", "The f shell of La is empty in the free atom, so its count is mixed in from other states, and its weight in the filled states and at the Fermi level depends much on the projection.", "These states are calculated without spin–orbit coupling, which would split Pt 5d."], "caution": "The crystal's structure or ground state is in some doubt; see the notes after the results.", "structure": {"origin_choice": 2, "cell": {"a": 4.181, "c": 10.377}, "sites": [["La", "2c", 0.25, 0.25, 0.263], ["Ni", "2c", 0.25, 0.25, 0.6258], ["Pt", "2a", 0.75, 0.25, 0], ["Ga", "2b", 0.75, 0.25, 0.5], ["Ga", "2c", 0.25, 0.25, 0.858]], "relaxed_in": "r²SCAN", "starting_structure": "a calculated one from the Open Quantum Materials Database"}, "values": {"filled_shells": {"La 5d": {"electrons_per_atom": 2.2, "centre_eV": -2.63, "lower_mark_eV": -7.0, "upper_mark_eV": -0.2}, "La 4f": {"electrons_per_atom": 0.2, "centre_eV": -1.72, "lower_mark_eV": -4.6, "upper_mark_eV": -0.2}, "Ni 3d": {"electrons_per_atom": 8.9, "centre_eV": -1.78, "lower_mark_eV": -2.7, "upper_mark_eV": -0.9}, "Pt 5d": {"electrons_per_atom": 8.9, "centre_eV": -3.66, "lower_mark_eV": -5.5, "upper_mark_eV": -2.1}, "Ga 4s": {"electrons_per_atom": 1.2, "centre_eV": -6.6, "lower_mark_eV": -8.7, "upper_mark_eV": -2.1}, "Ga 4p": {"electrons_per_atom": 2.2, "centre_eV": -3.01, "lower_mark_eV": -7.5, "upper_mark_eV": -0.4}}, "states_at_the_fermi_level_per_eV_per_atom": 0.57, "mean_states_per_eV_per_atom_in_ranges_from_the_fermi_level": {"−1.5 to 0 eV": 0.68, "−0.3 to 0 eV": 0.75, "0 to 0.3 eV": 0.51, "0 to 1.5 eV": 0.48}, "shares_at_the_fermi_level_percent": {"Ga 4p": 36, "La 5d": 26, "Ni 3d": 18, "Pt 5d": 8, "La 4f": 3, "Ga 4s": 3, "the rest": 7}, "states_at_the_fermi_level_per_eV_per_atom_of_its_element": {"La 5d": 0.74, "La 4f": 0.081, "Ni 3d": 0.51, "Pt 5d": 0.22, "Ga 4s": 0.039, "Ga 4p": 0.51}}, "ground_state": {"method": "r²SCAN", "program": "our DFT code", "energy_above_hull_meV_per_atom": 43, "magnetic_order": "none"}, "notes_on_the_results": {"notes": ["Within 1.5 eV of the Fermi level the density of states, per eV and atom and averaged over about 0.1 eV, is highest (1.58) at the lower end of that range. Within 1.5 eV of the Fermi level it is lowest (0.33) at +1.40 eV.", "The remaining notes are on the crystal's structure and ground state.", "Another structure of this formula, one from OQMD in space group P4/nmm too but with its atoms arranged differently, lies 34 meV per atom below the crystal."]}, "run_times": {"this_property": ["Our DFT code, r²SCAN single point with density of states (10 atoms, 324 k-points, 1,792-point k-mesh for the density of states): 33 s on 16 vCPUs (Intel Xeon)."]}}